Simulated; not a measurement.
{"formula": "AgCrTiS4", "space_group": "P2/m", "property": "altermagnetism and spin splitting", "method": {"name": "r²SCAN", "program": "dft", "known_error": "Its classing of a given order agreed with a second analysis for all 137 antiferromagnets in our tests, so it is as sure as the calculated order and structure."}, "notes": ["The remaining notes are on the crystal's structure and ground state.", "r²SCAN can choose the wrong magnetic order, or give one to a crystal that really has none."], "caution": "The crystal's structure or ground state is in some doubt; see the notes after the results.", "structure": {"cell": {"a": 5.983, "b": 3.485, "c": 12.71, "beta": 90.47}, "sites": [["Ag", "1a", 0, 0, 0], ["Ag", "1h", 0.5, 0.5, 0.5], ["Cr", "2m", 0.013, 0, 0.7478], ["Ti", "2n", 0.4803, 0.5, 0.7528], ["S", "2m", 0.3282, 0, 0.3531], ["S", "2m", 0.3395, 0, 0.8642], ["S", "2n", 0.1575, 0.5, 0.1484], ["S", "2n", 0.1666, 0.5, 0.6387]], "relaxed_in": "r²SCAN", "starting_structure": "a calculated one from the Materials Project"}, "values": {"is_altermagnet": false, "largest_spin_moment_within_a_sphere_μB": 2.69}, "ground_state": {"method": "r²SCAN", "program": "dft", "energy_above_hull_meV_per_atom": 14, "magnetic_order": "antiferromagnetic"}, "notes_on_the_results": {"notes": ["In the calculated order, spins are parallel out to 3.48 Å, and opposed in all of the Cr–Cr pairs at 5.98 Å and in all at 6.30 Å. The real crystal's pattern can be another.", "It isn't an altermagnet, since a translation takes one spin's atoms to the other's, which makes the two spins' bands the same at every k-point. None of the orders that were searched is one.", "The remaining notes are on the crystal's structure and ground state.", "Another structure of this formula, one from the Materials Project in space group I2_12_12_1, lies 10 meV per atom below the crystal.", "Without a U, the gap in r²SCAN of a compound with moments on an open d shell can be several times too narrow."]}}